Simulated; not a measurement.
{"formula": "C10H14N2O6S2", "space_group": "P2_1/c", "property": "spin–orbit splittings at the band edges", "method": {"name": "r²SCAN with spin–orbit coupling", "program": "dft", "known_error": "In our tests on 11 semiconductors with no atom heavier than tellurium, r²SCAN's split-off energies were typically 5% under the measured ones (in Carrier and Wei, arXiv:cond-mat/0403409), while its gaps are usually too narrow, and its spin splittings have had only one test against measurement (Sakano et al., arXiv:1205.3005)."}, "notes": ["The bands, and so the gap, were made self-consistent with spin–orbit coupling, with no atom moved.", "The crystal has an inversion, which with time reversal keeps every level twofold, so no band's spins are split.", "Coordinates of k are in the reciprocal axes of the conventional cell.", "The remaining notes are on the crystal's structure and ground state.", "In a crystal of molecules, the gap in r²SCAN+rVV10 was typically 35 to 45% narrower than by G₀W₀ in our tests."], "structure": {"cell": {"a": 11.277, "b": 7.194, "c": 7.899, "beta": 102.53}, "sites": [["C", "4e", 0.0026, 0.1767, 0.1255], ["C", "4e", 0.0626, 0.0266, 0.5257], ["C", "4e", 0.0919, 0.2033, 0.6017], ["C", "4e", 0.1205, 0.7275, 0.4218], ["C", "4e", 0.1522, 0.6016, 0.9956], ["H", "4e", 0.0267, 0.0412, 0.1817], ["H", "4e", 0.1859, 0.2431, 0.6449], ["H", "4e", 0.19, 0.6342, 0.3962], ["H", "4e", 0.3755, 0.0871, 0.2397], ["H", "4e", 0.3827, 0.1705, 0.0426], ["H", "4e", 0.3875, 0.563, 0.5796], ["H", "4e", 0.5055, 0.0684, 0.173], ["O", "4e", 0.3149, 0.1213, 0.4261], ["O", "4e", 0.3417, 0.0154, 0.7238], ["O", "4e", 0.3759, 0.6981, -0.0017], ["N", "4e", 0.4122, 0.0665, 0.1317], ["S", "4e", 0.3083, 0.5382, 0.041]], "relaxed_in": "r²SCAN+rVV10", "starting_structure": "a measured one from the Crystallography Open Database"}, "values": {"r²SCAN_gap_without_the_coupling_eV": 3.08, "r²SCAN_gap_with_the_coupling_eV": 3.08, "valence_top_at": "zone-boundary point k = (0.5, 0, 0)", "conduction_bottom_at": "zone-boundary point k = (0.5, 0, 0)", "valence_spin_splitting_meV": 0, "valence_spin_splitting_coefficient_α_eV_Å": 0, "conduction_spin_splitting_meV": 0, "conduction_spin_splitting_coefficient_α_eV_Å": 0}, "ground_state": {"method": "r²SCAN+rVV10", "program": "dft", "energy_above_hull_meV_per_atom": 137, "magnetic_order": "none"}, "notes_on_the_results": {"notes": ["Without the coupling, neither edge is a threefold level that lies clear of the other bands, so no split-off energy is given."]}, "run_times": {"this_property": ["r²SCAN single point, 2 runs (68 atoms): 11 s (18 k-points) and 29 s (60 k-points) on 16 vCPUs (Intel Xeon).", "r²SCAN single point with band energies, 2 runs (68 atoms, 18 k-points): 26 s (bands at 18 k-points) and 48 s (bands at 68 k-points) on 16 vCPUs (Intel Xeon).", "r²SCAN+SOC single point with band energies (68 atoms, 18 k-points, with a search for the band edges over many further k-points): 56 s on 16 vCPUs (Intel Xeon).", "Together these used 45 vCPU-minutes."]}}